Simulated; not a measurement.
{"formula": "Ni2H", "space_group": "P-3m1", "property": "magnetic ground state among collinear orders", "method": {"name": "r²SCAN", "program": "dft", "known_error": "On metals of V to Ni other than oxides and halides in our tests, it told rightly whether a magnet has a net moment or is an antiferromagnet in 82 of 96, made strong magnets' net moments 14% too large on average, and gave moments to 13 of 22 that have no magnetic order. Its competing phases and elements may have used one too. Put on one zero, their energies agreed within 0.13 meV per atom in nine of ten, but about one magnetic run in fifty ended in another state."}, "notes": ["The moments are spins alone, and a site's is that within a sphere whose radius is about 0.4 of its atom's shortest bond."], "caution": "Some of these results are doubtful; see the notes after them.", "values": {"magnetic_order": "antiferromagnetic", "kind_of_order_is_decided_in_this_method": true, "net_moment_μB_per_formula_unit": 0.0, "site_moments_μB": {"Ni": [0.49, -0.49]}, "list_of_orders": [{"order": "the ground state's order (spins opposed in none of the Ni–Ni pairs at 2.48 Å and all at 2.62 Å)", "energy_meV_per_magnetic_atom": -8.7}, {"order": "parallel spins", "energy_meV_per_magnetic_atom": 0}, {"order": "spins opposed in all of the Ni–Ni pairs at 2.48 Å and all at 2.62 Å (0.3 μB on Ni)", "energy_meV_per_magnetic_atom": 1.1}, {"order": "spins opposed in all of the Ni–Ni pairs at 2.48 Å and none at 2.62 Å (0.3 μB on Ni)", "energy_meV_per_magnetic_atom": 2.5}]}, "structure": {"cell": {"a": 2.517, "c": 4.199}, "sites": [["Ni", "2d", "1/3", "2/3", 0.2605], ["H", "1a", 0, 0, 0]], "relaxed_in": "r²SCAN", "starting_structure": "a calculated one from the Materials Project"}, "ground_state": {"method": "r²SCAN", "program": "dft", "energy_above_hull_meV_per_atom": 43}, "notes_on_the_results": {"notes": ["By their coarse meshes of k-points, the list's energies can be several meV off.", "Spins are parallel out to 2.52 Å, and opposed in all of the Ni–Ni pairs at 2.63 Å and in none at 3.53 Å. The spins form (001) layers 2.0 to 2.2 Å apart, two up and two down. DFT often gives a metal weak moments that the real one lacks, so this one's may not be real.", "This is the lowest state found from nine collinear starts. The list's distances and energies, per Ni, are from rougher runs with fewer k-points, on the structure relaxed from parallel spins. With the two compared states relaxed and with the full k-points, this state lies 8.9 meV per Ni below parallel spins. The list leaves out further states, from +6.2 up."]}}